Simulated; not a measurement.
{"formula": "Ba3HfSn2O9", "space_group": "P-3m1", "property": "infrared spectrum", "method": {"name": "r²SCAN, from the harmonic vibrations at Γ and the Born charges", "program": "dft", "known_error": "In our tests of r²SCAN on 200 measured infrared and Raman lines of 41 crystals, half of the frequencies were within 1.6% and nine in ten within 7%, soft ones worst, but no intensity was compared with a measurement."}, "notes": ["By symmetry, the optical modes are 4A1g + 5Eg, seen in Raman spectra alone; 7A2u + 9Eu, seen in infrared spectra alone; and 2A1u + A2g, seen in neither.", "Only a few kinds of bond are examined in naming a mode's motion, so it may also stretch others.", "The lines are at their harmonic, transverse frequencies. Stability away from Γ wasn't calculated. Intensities are areas, averaged over directions and for a mole of the formula as it's written. A relative one has the largest as 100, and is null where symmetry forbids the line. Brackets give the direction of the field that is absorbed. Only the main shares of the kinetic energy are given.", "The values leave out spin–orbit coupling.", "The remaining notes are on the crystal's structure and ground state.", "The gap in r²SCAN is typically 20 to 30% too narrow, by our tests."], "caution": "Some of these results are doubtful; see the notes after them.", "values": {"infrared_active_lines": 16, "strongest_line_cm-1": 259, "its_intensity_km_per_mol": 3678, "total_intensity_km_per_mol": 13552, "highest_polar_longitudinal_frequency_cm-1": 739, "lines": [{"frequency_cm-1": 99, "symmetry": "A2u (∥ c)", "relative_intensity": 0, "raman_active": false, "kinetic_energy": "Ba 88%"}, {"frequency_cm-1": 102, "symmetry": "A1g", "relative_intensity": null, "raman_active": true, "kinetic_energy": "Ba 94%"}, {"frequency_cm-1": 103, "symmetry": "Eu (⊥ c)", "relative_intensity": 0, "raman_active": false, "kinetic_energy": "Ba 91%"}, {"frequency_cm-1": 106, "symmetry": "Eg", "relative_intensity": null, "raman_active": true, "kinetic_energy": "Ba 95%"}, {"frequency_cm-1": 124, "symmetry": "Eu (⊥ c)", "relative_intensity": 17, "raman_active": false, "kinetic_energy": "Ba 57%"}, {"frequency_cm-1": 125, "symmetry": "A2u (∥ c)", "relative_intensity": 10, "raman_active": false, "kinetic_energy": "Ba 58%, Sn 18%"}, {"frequency_cm-1": 139, "symmetry": "A1u", "relative_intensity": null, "raman_active": false, "kinetic_energy": "O 100%"}, {"frequency_cm-1": 146, "symmetry": "Eu (⊥ c)", "relative_intensity": 6, "raman_active": false, "kinetic_energy": "O 77%"}, {"frequency_cm-1": 158, "symmetry": "A2g", "relative_intensity": null, "raman_active": false, "kinetic_energy": "O 100%"}, {"frequency_cm-1": 160, "symmetry": "Eg", "relative_intensity": null, "raman_active": true, "kinetic_energy": "O 78%, Sn 19%"}, {"frequency_cm-1": 212, "symmetry": "A2u (∥ c)", "relative_intensity": 13, "raman_active": false, "kinetic_energy": "Hf 57%, O 20%"}, {"frequency_cm-1": 221, "symmetry": "Eu (⊥ c)", "relative_intensity": 33, "raman_active": false, "kinetic_energy": "Hf 49%, O 41%"}, {"frequency_cm-1": 239, "symmetry": "A1u", "relative_intensity": null, "raman_active": false, "kinetic_energy": "O 100%"}, {"frequency_cm-1": 241, "symmetry": "Eu (⊥ c)", "relative_intensity": 0, "raman_active": false, "kinetic_energy": "O 100%"}, {"frequency_cm-1": 244, "symmetry": "A1g", "relative_intensity": null, "raman_active": true, "kinetic_energy": "Sn 87%"}, {"frequency_cm-1": 259, "symmetry": "Eu (⊥ c)", "relative_intensity": 100, "raman_active": false, "kinetic_energy": "O 56%, Sn 42%"}, {"frequency_cm-1": 260, "symmetry": "A2u (∥ c)", "relative_intensity": 55, "raman_active": false, "kinetic_energy": "O 60%, Sn 39%"}, {"frequency_cm-1": 264, "symmetry": "Eg", "relative_intensity": null, "raman_active": true, "kinetic_energy": "Sn 75%, O 24%"}, {"frequency_cm-1": 337, "symmetry": "Eu (⊥ c)", "relative_intensity": 0, "raman_active": false, "kinetic_energy": "O 99%"}, {"frequency_cm-1": 359, "symmetry": "Eg", "relative_intensity": null, "raman_active": true, "kinetic_energy": "O 98%"}, {"frequency_cm-1": 381, "symmetry": "A2u (∥ c)", "relative_intensity": 0, "raman_active": false, "kinetic_energy": "O 96%"}, {"frequency_cm-1": 404, "symmetry": "A1g", "relative_intensity": null, "raman_active": true, "kinetic_energy": "O 94%"}, {"frequency_cm-1": 489, "symmetry": "Eu (⊥ c)", "relative_intensity": 5, "raman_active": false, "kinetic_energy": "O 100%", "motion": "stretches Sn–O"}, {"frequency_cm-1": 584, "symmetry": "Eg", "relative_intensity": null, "raman_active": true, "kinetic_energy": "O 99%", "motion": "stretches Sn–O and Hf–O"}, {"frequency_cm-1": 592, "symmetry": "A2u (∥ c)", "relative_intensity": 44, "raman_active": false, "kinetic_energy": "O 97%", "motion": "stretches Sn–O"}, {"frequency_cm-1": 594, "symmetry": "Eu (⊥ c)", "relative_intensity": 83, "raman_active": false, "kinetic_energy": "O 96%", "motion": "stretches Sn–O"}, {"frequency_cm-1": 738, "symmetry": "A2u (∥ c)", "relative_intensity": 0, "raman_active": false, "kinetic_energy": "O 98%", "motion": "stretches Sn–O"}, {"frequency_cm-1": 783, "symmetry": "A1g", "relative_intensity": null, "raman_active": true, "kinetic_energy": "O 98%", "motion": "stretches Sn–O and Hf–O"}]}, "structure": {"cell": {"a": 5.862, "c": 7.181}, "sites": [["Ba", "1a", 0, 0, 0], ["Ba", "2d", "1/3", "2/3", 0.3303], ["Hf", "1b", 0, 0, 0.5], ["Sn", "2d", "1/3", "2/3", 0.833], ["O", "3e", 0.5, 0, 0], ["O", "6i", 0.1671, 0.8329, 0.6673]], "relaxed_in": "r²SCAN", "starting_structure": "a calculated one from the Alexandria database"}, "ground_state": {"method": "r²SCAN", "program": "dft", "energy_above_hull_meV_per_atom": 0, "magnetic_order": "none"}, "notes_on_the_results": {"notes": ["The second strongest line, at 594 cm⁻¹, is 83% as strong as the strongest, so a small error could make them change places.", "The Born charges, as means over directions and each element's atoms, are 2.74 for Ba, 5.49 for Hf, 4.53 for Sn and −2.53 for O. A line's dipole needn't follow from the mean Born charges, since their principal values run from −3.83 to −1.97 for O."]}, "run_times": {"this_property": ["r²SCAN DFPT Γ-point phonons, permittivity and Born charges with their ground state (15 atoms, 4×4×4 k-mesh, further k-points of its own for the field's response): 38 s on 16 vCPUs (AMD EPYC)."]}}